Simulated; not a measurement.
{"formula": "LaYCo2Si4", "space_group": "Pm", "property": "magnetic moments under pressure", "method": {"name": "r²SCAN, from cells of slightly less and more volume with the shape and atoms relaxed, at 0 K", "program": "dft", "known_error": "In our tests of r²SCAN on three strongly magnetic metals, the net moment's fall with pressure was within 12% of the measured one in two of them, but three times too small in YFe₂, and in 29 crystals whose d ln m/d ln V was 1 or more, another meta-GGA found no magnetic order in half, and typically differed by a factor of two in the rest."}, "notes": ["The remaining notes are on the crystal's structure and ground state.", "r²SCAN puts the magnetic metals Cr, Fe and Co too low in energy beside many of their compounds, so one that has been made can seem unstable, most of all where that element is among its competing phases.", "r²SCAN can give a metal moments that are too large, or that the real one lacks, and can choose the wrong order."], "values": {"log_moment_slope_with_log_volume": 1.87, "hydrostatic_bulk_modulus_GPa": 123}, "structure": {"cell": {"a": 4.285, "b": 4.023, "c": 8.127, "beta": 103.68}, "sites": [["La", "1a", 0, 0, 0], ["Y", "1b", 0.2112, 0.5, 0.4141], ["Co", "1a", 0.724, 0, 0.5858], ["Co", "1b", 0.4747, 0.5, 0.8171], ["Si", "1a", 0.2811, 0, 0.6947], ["Si", "1a", 0.6511, 0, 0.3022], ["Si", "1b", 0.5626, 0.5, 0.1177], ["Si", "1b", 0.9185, 0.5, 0.704]], "relaxed_in": "r²SCAN", "starting_structure": "a calculated one from the Open Quantum Materials Database"}, "ground_state": {"method": "r²SCAN", "program": "dft", "energy_above_hull_meV_per_atom": 30, "magnetic_order": "ferromagnetic"}, "notes_on_the_results": {"notes": ["With 2% less and more volume (steps of 0.02 in ln V), and the shape and atoms relaxed, in the same magnetic order, the pressure changes by +2.57 and −2.35 GPa, which is a bulk modulus of 123 GPa. Each 1% of volume changes a by 0.30%, b by 0.33% and c by 0.36%, and the angles too.", "The integral of the spin density's size, which is 0.22 μB per atom, changes by −3.61% when squeezed and by +3.87% when stretched, so d ln m/d ln V is 1.87. The net moment changes by −0.035 and +0.037 μB per formula unit."]}, "run_times": {"this_property": ["r²SCAN relaxation in a fixed cell, 7 runs (8 atoms, 700 k-points, spin-polarised): from 42 s (3 steps) to 1.8 min (4 steps) on 16 vCPUs, summing to 9.2 min."]}}